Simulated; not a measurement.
{"capacitor": "A film of polar (Pca2₁) ZrO₂ (001), 8 cation planes thick, at the polar bulk's lattice, between Ti-ended TiN(111) electrodes, with 1/2 H added for each outermost cation at the top face", "model": "It's a periodic stack at 0 K, which starts as one domain with abrupt, coherent interfaces, though the search may move their outermost anions. One slab of the electrode joins the film's top to the next image's bottom, which shorts the capacitor. The cell's area is 80.0 Å², each plane has 6 of the film's cations, and the electrodes are strained onto it. Unless a change is named, the film starts stoichiometric, with each face ending in half of a plane of O, one for each outermost cation. Polarisation is counted from the cubic fluorite's, with every O kept between its two planes of cations.", "method": "Plane-wave PAW DFT in VASP 6.6.1 at 520 eV, with 2 irreducible k-points, Gaussian smearing of 0.15 eV and no spin. For each face the learned potential PET-MAD proposed structures, from a basin-hopping search of the registry and the outermost atoms' places, at one orientation of the electrode. Where it found several low ones, they were ranked by three DFT steps each, in a film of 6 cation planes whose middle was held as in the bulk. The whole stack's atoms and its third cell vector were then relaxed in r²SCAN+rVV10, with PET-MAD proposing the steps. Every other method is a single point on that structure. A barrier is the distance from the Fermi level to the film's band edge, extrapolated to its outermost cations along the straight line of the electrostatic potential at its middle's atoms, whose slope is the field. In a polar (001) fluorite that line is fitted with a tail from each face, which falls to 31% a plane, so its field is the one that the middle would have without the faces' distortions. r²SCAN+rVV10's edges are those of a crystal that repeats the film's middle, on a Γ-centred mesh and without spin–orbit coupling. Each other method's edges are those, moved by its difference from r²SCAN+rVV10 in the bulk. r²SCAN+rVV10, PBEsol, LDA and RPBE, whose gaps are too small, are each self-consistent in the whole stack, as is TASK, whose gap is wider. The values with HSE06's edges keep r²SCAN+rVV10's potential and Fermi level in the stack. The polarisation is the Berry phase of the crystal that repeats the middle, and the displacement field adds the electrons' response to the film's field, by PBEsol's optical permittivity. A layer's offset is null where it lacks a fifth or more of the bulk's anions. A contact is a pair within 1.2 times the sum of its covalent radii, and isn't a bond where anions lie between two metals.", "known_errors": "These ideal interfaces miss our marks against measured ones, which are rough, oxidised and full of defects. Our 52 barriers with HSE06's edges are a mean of 0.6 eV (28%) off, counting three that we couldn't calculate as wholly wrong, and their changes between electrodes 0.47 eV (94%), with 71% of signs right. In GaN the Fermi level always came out too near the valence band, by up to 1.2 eV. In our own tests, HSE06 in the whole stack differed from its edges alone by a mean of 0.15 eV, and by up to 0.7 (25%). An electrode twice as thick moved two stacks' barriers by up to 0.07 eV (3%), and Quantum ESPRESSO matched VASP's PBEsol barriers to a mean of 0.01 eV (under 1%). The barriers' changes on switching also miss our mark. Eight are a mean of 0.7 eV (130%) from measured ones, which is worse than guessing no change. SrRuO₃'s screening length on BaTiO₃ is 2.1 and 3.4 times two measured ones. An electrode twice as thick moved two stacks' changes by 0.05 eV (14 and 10%). The four built-in voltages that we checked against measurements were a mean of 1.3 V (about 190%) off, and two had the wrong sign. These energies have no measured values to be checked against. Faces of nearly the same energy can have very different barriers, and the search can miss a lower one. Between HfO₂, Hf₀.₅Zr₀.₅O₂ and ZrO₂ on one electrode, beyond the usual shift between those films, 30% of the barriers differed by over 0.25 eV (14% of their mean), and the worst by 2.5 eV, which can reverse the change on switching. So such a difference may come from the face that was found, and not from the film or electrode.", "numerical_checks": {"polarised_upwards": "The relaxation took 15 DFT points, and left a largest force of 0.022 eV/Å. With the faces' tails fitted, r²SCAN+rVV10's voltage across the film, as the top's barrier less the bottom's, is -0.26 V, where a plain line gives -0.09. A single point with spin ended with moments of up to 0.32 µB, on Ti, and an energy 0.115 eV a cell lower. A finer k-mesh moves PBEsol's barriers by up to 0.003 eV (0.1% of its gap), and the voltage across the film from -0.255 to -0.249 V (by 2%). Spin moves r²SCAN+rVV10's barriers by up to 0.037 eV (0.8% of its gap), and the voltage across the film from -0.260 to -0.215 V (by 17%).", "polarised_downwards": "The relaxation took 9 DFT points, and left a largest force of 0.023 eV/Å. With the faces' tails fitted, r²SCAN+rVV10's voltage across the film, as the top's barrier less the bottom's, is 0.45 V, where a plain line gives 0.46. A single point with spin ended with moments of up to 0.12 µB, on Ti, and an energy 0.006 eV a cell lower. A finer k-mesh moves PBEsol's barriers by up to 0.002 eV (0.1% of its gap), and the voltage across the film from 0.343 to 0.346 V (by 1%). Spin moves r²SCAN+rVV10's barriers by up to 0.013 eV (0.3% of its gap), and the voltage across the film from 0.454 to 0.441 V (by 3%)."}, "doubts": ["Some of these results are doubtful; see the notes after them."], "the_film's_bulk": {"lattice": "stress-free", "atoms_in_its_cell": 12, "that_cell's_r²SCAN+rVV10_edges_A": [5.269, 5.059, 5.081], "angles_deg": [90.0, 90.0, 90.0], "gaps_eV": {"r²SCAN+rVV10": 4.39, "PBEsol": 3.83, "LDA": 3.79, "RPBE": 3.93, "TASK": 5.1, "HSE06": 5.53}, "the_polar_phase's_r²SCAN+rVV10_polarisation_across_the_film_uC_per_cm2": 54.3, "its_PBEsol_optical_permittivity": 5.43}, "the_electrodes": {"crystal": "rock-salt TiN", "face": "Ti-ended TiN(111)", "r²SCAN+rVV10_bulk_a_b_c_A": [4.222, 4.222, 4.222], "principal_strains_to_fit_the_film_percent": [1.9, 1.7], "atomic_planes": 7, "atoms_in_its_first_plane": {"Ti": 10}}, "on_switching": {"about": "Each polarity has its own lowest interfaces, so these include any change in their bonding or registry, which a real electrode may not follow. The effective screening length is ε₀ times the barrier's change over the displacement field's, and is negative where that bonding outweighs the imperfect screening.", "the_bottom_electrode": {"electron_barrier_with_the_polarisation_pointing_away_less_towards_it_eV": {"r²SCAN+rVV10": 0.65, "PBEsol": 0.51, "LDA": 0.49, "RPBE": 0.57, "TASK": 0.91, "the_methods_agree_in_sign": "yes", "PBEsol_on_a_finer_k-mesh": 0.51, "r²SCAN+rVV10_with_spin": 0.61}, "r²SCAN+rVV10_effective_screening_length_A": 0.059}, "the_top_electrode": {"electron_barrier_with_the_polarisation_pointing_away_less_towards_it_eV": {"r²SCAN+rVV10": 0.07, "PBEsol": 0.09, "LDA": 0.09, "RPBE": 0.07, "TASK": 0.0, "the_methods_agree_in_sign": "too close to tell", "PBEsol_on_a_finer_k-mesh": 0.08, "r²SCAN+rVV10_with_spin": 0.05}, "r²SCAN+rVV10_effective_screening_length_A": 0.006}, "built-in_voltage_as_the_top's_electron_barrier_less_the_bottom's_interpolated_to_no_displacement_field_V": {"r²SCAN+rVV10": 0.11, "PBEsol": 0.05, "LDA": 0.04, "RPBE": 0.09, "TASK": 0.23, "the_methods_agree_in_sign": "too close to tell"}, "mean_of_the_two_electron_barriers_upwards_less_downwards_eV": {"r²SCAN+rVV10": 0.29, "PBEsol": 0.21, "LDA": 0.2, "RPBE": 0.25, "TASK": 0.45, "the_methods_agree_in_sign": "yes"}, "energy_polarised_upwards_less_downwards_J_per_m2": {"r²SCAN+rVV10": -0.14, "PBEsol": -0.14, "LDA": -0.13, "RPBE": -0.13, "the_methods_agree_in_sign": "yes", "PBEsol_on_a_finer_k-mesh": -0.14, "r²SCAN+rVV10_with_spin": -0.16}, "r²SCAN+rVV10_voltage_on_the_top_electrode_that_would_make_both_equally_stable_to_first_order_V": 0.14}, "what_the_change_does": {"about": "These are against the same capacitor with no change. The changed face was searched afresh, so they include any change in its reconstruction or registry, which can outweigh a small change's own effect. The H comes from H₂ at 0 K, with no zero-point energy or correction of the molecule's binding.", "without_the_change": "It stays polar, with 85% of the bulk's polarisation across its middle.", "polarised_upwards": {"outcome": "It stays polar, with 93% of the bulk's polarisation across its middle.", "shift_of_the_top's_electron_barrier_eV": {"r²SCAN+rVV10": 0.39, "PBEsol": 0.26, "LDA": 0.24, "RPBE": 0.33, "TASK": 0.65, "the_methods_agree_in_sign": "yes"}, "energy_of_the_change_eV_for_each_atom_added": {"r²SCAN+rVV10": -0.93, "PBEsol": -1.0, "LDA": -1.18, "RPBE": -0.65, "the_methods_agree_in_sign": "yes", "PBEsol_on_a_finer_k-mesh": -0.99, "r²SCAN+rVV10_with_spin": -0.94}}, "polarised_downwards": {"outcome": "It stays polar, with 89% of the bulk's polarisation across its middle.", "shift_of_the_top's_electron_barrier_eV": {"r²SCAN+rVV10": -0.12, "PBEsol": -0.09, "LDA": -0.09, "RPBE": -0.1, "TASK": -0.15, "the_methods_agree_in_sign": "yes"}, "energy_of_the_change_eV_for_each_atom_added": {"r²SCAN+rVV10": -0.7, "PBEsol": -0.76, "LDA": -0.96, "RPBE": -0.44, "the_methods_agree_in_sign": "yes", "PBEsol_on_a_finer_k-mesh": -0.75, "r²SCAN+rVV10_with_spin": -0.68}}}, "polarised_upwards": {"outcome": "It stays polar, with 93% of the bulk's polarisation across its middle.", "between_the_outermost_cation_planes_A": 17.53, "barriers_at_the_bottom_and_top_eV": {"HSE06's edges on r²SCAN+rVV10's line-up": {"for_electrons": [1.32, 1.06], "for_holes": [4.23, 4.49]}, "r²SCAN+rVV10": {"for_electrons": [0.91, 0.65], "for_holes": [3.51, 3.77]}, "PBEsol": {"for_electrons": [0.78, 0.52], "for_holes": [3.08, 3.33]}, "LDA": {"for_electrons": [0.75, 0.5], "for_holes": [3.06, 3.32]}, "RPBE": {"for_electrons": [0.8, 0.55], "for_holes": [3.16, 3.4]}, "TASK": {"for_electrons": [1.08, 0.84], "for_holes": [4.05, 4.29]}, "PBEsol_on_a_finer_k-mesh": {"for_electrons": [0.77, 0.52], "for_holes": [3.08, 3.33]}, "r²SCAN+rVV10_with_spin": {"for_electrons": [0.87, 0.66], "for_holes": [3.54, 3.76]}}, "upward_field_in_the_film_MV_per_cm": {"r²SCAN+rVV10": -1.5, "PBEsol": -1.5, "LDA": -1.5, "RPBE": -1.4, "TASK": -1.4}, "r²SCAN+rVV10_in_the_middle": {"upward_polarisation_of_its_structure_at_no_field_uC_per_cm2": 50.7, "upward_displacement_field_uC_per_cm2": 50.0, "strain_across_the_film_percent": 0.2}, "r²SCAN+rVV10_cation_planes_from_the_bottom": {"height_A": [0.0, 2.5, 5.05, 7.59, 10.13, 12.68, 15.21, 17.53], "cations'_offset_above_their_layer's_anions_A": [null, 0.25, 0.27, 0.27, 0.27, 0.27, 0.19, null], "that_offset_in_the_bulk_A": [0.29, 0.29, 0.29, 0.29, 0.29, 0.29, 0.29, 0.29], "states_at_the_Fermi_level_per_eV_and_cation": [0.25, 0.018, 0.002, 0.00033, 0.00089, 0.013, 0.059, 0.3], "nearest_phase_of_each_pair_of_neighbouring_layers": ["polar upwards", "polar upwards", "polar upwards", "polar upwards", "polar upwards", "polar upwards", "polar upwards, but distorted"], "cations'_mean_Bader_charge_e": [2.22, 2.67, 2.68, 2.68, 2.68, 2.65, 2.55, 2.13]}, "r²SCAN+rVV10_interfaces": {"bottom": {"outermost_cations_to_the_electrode's_first_plane_A": 2.79, "that_plane's_buckling_A": 0.18, "outermost_non-metals'_heights_beyond_those_cations_A": {"O": [1.46, 1.48, 1.53, 1.55, 1.63, 1.66]}, "contacts_from_the_film_to_the_electrode": [{"pair": "O–Ti", "per_nm2": 22.5, "shortest_and_mean_A": [2.08, 2.15]}, {"pair": "Zr–Ti", "per_nm2": 26.3, "shortest_and_mean_A": [2.93, 3.46]}], "Bader_charge_of_the_electrode's_nearer_half_e_per_nm2": 5.95, "outermost_non-metals'_mean_Bader_charges_e": {"O": -1.41}, "search": "PET-MAD relaxed 192 structures, and DFT tried 4. In J/m² over the chosen one they had 0.03, 0.00, 0.02, 0.06 in r²SCAN+rVV10, roughly, and -0.03, 0.00, 0.00, 0.08 on PET-MAD."}, "top": {"outermost_cations_to_the_electrode's_first_plane_A": 2.63, "that_plane's_buckling_A": 0.34, "outermost_non-metals'_heights_beyond_those_cations_A": {"H": [1.12, 1.68, 1.71], "O": [1.33, 1.33, 1.34, 1.36, 1.42, 1.53]}, "contacts_from_the_film_to_the_electrode": [{"pair": "H–Ti", "per_nm2": 10.0, "shortest_and_mean_A": [1.91, 2.02]}, {"pair": "O–Ti", "per_nm2": 22.5, "shortest_and_mean_A": [2.06, 2.16]}, {"pair": "Zr–Ti", "per_nm2": 25.0, "shortest_and_mean_A": [2.86, 3.29]}], "the_film_is_reconstructed_here": "Its atoms under the outermost cations lie up to 0.9 Å from the bulk's sites.", "Bader_charge_of_the_electrode's_nearer_half_e_per_nm2": 7.61, "outermost_non-metals'_mean_Bader_charges_e": {"H": -0.78, "O": -1.42}, "search": "PET-MAD relaxed 192 structures, and DFT tried 4. In J/m² over the chosen one they had 0.00, 0.05, 0.17, 0.20 in r²SCAN+rVV10, roughly, and 0.00, 0.03, 0.12, 0.46 on PET-MAD."}}, "r²SCAN+rVV10_structure": {"formula": "O96Zr48H3Ti40N30", "cell_A": [[5.269, 0.0, 0.0], [0.0, 15.177, 0.0], [1.195, -4.745, 30.021]], "only_these_atoms_are_printed": "those from 0.7 Å inside the outermost cations' planes to 3.7 Å outside", "atoms_x_y_z_A": "Ti 0.71 4.50 -2.88; Ti 3.34 3.00 -2.85; Ti 3.24 6.03 -2.82; Ti 0.72 10.50 -2.79; Ti 3.33 12.13 -2.79; Ti 0.59 7.51 -2.78; Ti 3.24 9.03 -2.77; Ti 0.59 1.50 -2.75; Ti 0.67 13.62 -2.71; Ti 3.32 15.15 -2.70; O 4.22 4.51 -1.66; O 1.55 3.07 -1.63; O 4.04 7.49 -1.55; O 1.49 6.00 -1.53; O 4.12 1.58 -1.48; O 1.43 8.92 -1.46; Zr 2.51 7.56 -0.05; Zr 5.16 15.07 -0.03; Zr 5.21 10.05 -0.01; Zr 2.62 2.41 0.02; Zr 2.53 12.61 0.02; Zr 5.26 5.00 0.04; Zr 4.88 7.45 17.37; Zr 2.54 4.86 17.49; Zr 2.58 0.31 17.53; Zr 5.19 12.47 17.58; Zr 2.50 10.23 17.58; Zr 5.05 2.59 17.61; H 3.47 1.83 18.65; O 1.02 1.18 18.86; O 0.94 4.29 18.86; O 3.65 6.04 18.86; O 0.88 10.40 18.89; O 3.60 8.82 18.95; O 0.88 7.35 19.06; H 0.84 13.42 19.21; H 3.59 14.84 19.24; Ti 2.07 2.77 19.92; Ti 4.49 10.41 20.11; Ti 4.53 4.29 20.12; Ti 1.81 11.88 20.13; Ti 4.53 1.23 20.13; Ti 1.81 8.84 20.21; Ti 1.81 5.86 20.22; Ti 1.82 14.94 20.24; Ti 4.47 13.39 20.25; Ti 4.42 7.38 20.26; N 0.16 2.79 21.22"}}, "polarised_downwards": {"outcome": "It stays polar, with 89% of the bulk's polarisation across its middle.", "between_the_outermost_cation_planes_A": 17.57, "barriers_at_the_bottom_and_top_eV": {"HSE06's edges on r²SCAN+rVV10's line-up": {"for_electrons": [0.67, 1.13], "for_holes": [4.9, 4.44]}, "r²SCAN+rVV10": {"for_electrons": [0.26, 0.72], "for_holes": [4.17, 3.72]}, "PBEsol": {"for_electrons": [0.26, 0.61], "for_holes": [3.6, 3.26]}, "LDA": {"for_electrons": [0.26, 0.59], "for_holes": [3.56, 3.24]}, "RPBE": {"for_electrons": [0.23, 0.62], "for_holes": [3.74, 3.34]}, "TASK": {"for_electrons": [0.17, 0.84], "for_holes": [4.97, 4.3]}, "PBEsol_on_a_finer_k-mesh": {"for_electrons": [0.26, 0.61], "for_holes": [3.6, 3.26]}, "r²SCAN+rVV10_with_spin": {"for_electrons": [0.26, 0.7], "for_holes": [4.17, 3.73]}}, "upward_field_in_the_film_MV_per_cm": {"r²SCAN+rVV10": 2.6, "PBEsol": 2.0, "LDA": 1.8, "RPBE": 2.2, "TASK": 3.8}, "r²SCAN+rVV10_in_the_middle": {"upward_polarisation_of_its_structure_at_no_field_uC_per_cm2": -48.2, "upward_displacement_field_uC_per_cm2": -46.9, "strain_across_the_film_percent": 0.1}, "r²SCAN+rVV10_cation_planes_from_the_bottom": {"height_A": [0.0, 2.32, 4.89, 7.44, 9.98, 12.52, 15.07, 17.57], "cations'_offset_above_their_layer's_anions_A": [null, -0.24, -0.25, -0.26, -0.26, -0.26, -0.25, null], "that_offset_in_the_bulk_A": [-0.29, -0.29, -0.29, -0.29, -0.29, -0.29, -0.29, -0.29], "states_at_the_Fermi_level_per_eV_and_cation": [0.34, 0.12, 0.071, 0.0074, 0.0023, 0.004, 0.028, 0.24], "nearest_phase_of_each_pair_of_neighbouring_layers": ["polar downwards, but distorted", "polar downwards", "polar downwards", "polar downwards", "polar downwards", "polar downwards", "polar downwards"], "cations'_mean_Bader_charge_e": [1.9, 2.63, 2.67, 2.68, 2.68, 2.68, 2.67, 2.33]}, "r²SCAN+rVV10_interfaces": {"bottom": {"outermost_cations_to_the_electrode's_first_plane_A": 2.6, "that_plane's_buckling_A": 0.27, "outermost_non-metals'_heights_beyond_those_cations_A": {"O": [1.28, 1.28, 1.31, 1.34, 1.51, 1.52]}, "contacts_from_the_film_to_the_electrode": [{"pair": "O–Ti", "per_nm2": 22.5, "shortest_and_mean_A": [2.01, 2.15]}, {"pair": "Zr–Ti", "per_nm2": 22.5, "shortest_and_mean_A": [2.74, 3.19]}], "the_film_is_reconstructed_here": "Its atoms under the outermost cations lie up to 0.7 Å from the bulk's sites.", "Bader_charge_of_the_electrode's_nearer_half_e_per_nm2": 5.71, "outermost_non-metals'_mean_Bader_charges_e": {"O": -1.42}, "search": "PET-MAD relaxed 192 structures, and DFT tried 4. In J/m² over the chosen one they had 0.04, 0.00, 0.00, 0.06 in r²SCAN+rVV10, roughly, and -0.00, 0.00, 0.04, 0.44 on PET-MAD."}, "top": {"outermost_cations_to_the_electrode's_first_plane_A": 2.78, "that_plane's_buckling_A": 0.16, "outermost_non-metals'_heights_beyond_those_cations_A": {"H": [1.67, 1.69, 1.76], "O": [1.45, 1.47, 1.48, 1.56, 1.56, 1.63]}, "contacts_from_the_film_to_the_electrode": [{"pair": "H–Ti", "per_nm2": 11.3, "shortest_and_mean_A": [1.99, 2.08]}, {"pair": "O–Ti", "per_nm2": 22.5, "shortest_and_mean_A": [2.05, 2.16]}, {"pair": "Zr–Ti", "per_nm2": 22.5, "shortest_and_mean_A": [2.81, 3.39]}], "Bader_charge_of_the_electrode's_nearer_half_e_per_nm2": 7.87, "outermost_non-metals'_mean_Bader_charges_e": {"H": -0.75, "O": -1.41}, "search": "PET-MAD relaxed 192 structures, and DFT tried 4. In J/m² over the chosen one they had 0.00, 0.02, 0.12, 0.20 in r²SCAN+rVV10, roughly, and 0.00, 0.08, 0.23, 0.26 on PET-MAD."}}, "r²SCAN+rVV10_structure": {"formula": "O96Zr48H3Ti40N30", "cell_A": [[5.269, 0.0, 0.0], [0.0, 15.177, 0.0], [1.516, -2.575, 30.026]], "only_these_atoms_are_printed": "those from 0.7 Å inside the outermost cations' planes to 3.7 Å outside", "atoms_x_y_z_A": "N 5.14 13.79 -3.69; N 2.45 0.11 -3.69; N 2.42 6.18 -3.69; N 2.49 9.19 -3.69; N 5.07 7.68 -3.68; Ti 0.60 3.18 -2.70; Ti 0.81 12.20 -2.69; Ti 3.45 10.77 -2.69; Ti 3.23 4.61 -2.69; Ti 3.31 1.67 -2.60; Ti 0.67 6.12 -2.59; Ti 3.38 13.76 -2.57; Ti 0.74 9.22 -2.57; Ti 0.74 0.12 -2.43; Ti 3.36 7.66 -2.42; O 1.69 10.82 -1.52; O 4.32 12.16 -1.51; O 4.06 3.31 -1.34; O 1.42 4.45 -1.31; O 1.73 13.63 -1.28; O 4.35 9.35 -1.28; Zr 0.30 2.65 -0.03; Zr 2.91 5.20 -0.02; Zr 0.11 13.05 0.01; Zr 2.71 0.03 0.01; Zr 0.08 7.78 0.01; Zr 2.75 9.94 0.02; Zr 0.05 5.20 17.54; Zr 0.12 10.25 17.55; Zr 2.79 7.70 17.56; Zr 2.71 2.53 17.56; Zr 2.67 12.76 17.59; Zr 0.04 0.18 17.61; O 1.25 2.10 19.02; O 1.41 11.14 19.04; O 4.00 6.64 19.04; O 4.06 9.64 19.13; O 1.44 8.12 19.13; O 1.28 5.19 19.20; H 1.18 14.16 19.24; H 3.87 3.72 19.26; H 3.95 12.59 19.33; Ti 4.85 2.05 20.26; Ti 2.18 0.57 20.27; Ti 2.25 9.69 20.34; Ti 2.16 3.58 20.35; Ti 4.93 8.14 20.35; Ti 2.20 12.70 20.36; Ti 4.91 11.17 20.38; Ti 4.82 14.22 20.38; Ti 2.19 6.59 20.40; Ti 4.82 5.16 20.42"}}, "notes_on_the_results": {"doubts": ["With the film polarised downwards, in r²SCAN+rVV10 a band edge at a face is within 0.3 eV of the Fermi level or past it, so carriers may spill into the film and screen it more than they would with the true gap.", "With the film polarised downwards, the bottom face's electron barrier hardly rises from PBEsol to r²SCAN+rVV10, though the gap does, so electrons in the film probably pin it, and its value with HSE06's edges may be too high.", "In the capacitor that it's compared with, in r²SCAN+rVV10 a band edge at a face is within 0.3 eV of the Fermi level or past it, so carriers may spill into the film and screen it more than they would with the true gap.", "In the capacitor that it's compared with, the top face's electron barrier hardly rises from PBEsol to r²SCAN+rVV10, though the gap does, so electrons in the film probably pin it, and its value with HSE06's edges may be too high."]}, "run_times": ["r²SCAN+rVV10 relaxation of the film's bulk crystal in VASP (12 atoms): 608 s on 32 vCPUs (AMD EPYC).", "r²SCAN+rVV10, PBEsol, LDA, RPBE, TASK band edges of the film's bulk crystal in VASP (12 atoms): 92 s on 32 vCPUs (AMD EPYC).", "HSE06 band edges of the film's bulk crystal in VASP (12 atoms): 2,387 s on 32 vCPUs (AMD EPYC).", "r²SCAN+rVV10 Berry phases and PBEsol optical permittivity of the film's bulk crystal in VASP (12 atoms): 736 s on 32 vCPUs (AMD EPYC).", "r²SCAN+rVV10 relaxation of an electrode's bulk crystal in VASP (8 atoms): 752 s on 16 vCPUs (AMD EPYC).", "r²SCAN+rVV10 relaxation and single points of a molecule in VASP (2 atoms): 117 s on 16 vCPUs (AMD EPYC).", "search for an interface's structure with the learned potential PET-MAD, 4 runs (142 to 145 atoms): 526 to 816 s each on 32 vCPUs (AMD EPYC, Intel Xeon).", "first relaxation of a capacitor with the learned potential PET-MAD, 18 runs (178 to 217 atoms): 14 to 28 s each on 8 vCPUs (AMD EPYC, Intel Xeon).", "r²SCAN+rVV10 relaxation of a capacitor in VASP, with steps from PET-MAD, 20 runs (178 to 217 atoms): 2,535 to 12,395 s each on 32 vCPUs (AMD EPYC, Intel Xeon).", "r²SCAN+rVV10 single point of a capacitor in VASP, with Bader charges by critic2, 3 runs (214 to 217 atoms): 2,027 to 2,814 s each on 32 vCPUs (AMD EPYC, Intel Xeon).", "PBEsol, LDA, RPBE single points of a capacitor in VASP, 3 runs (214 to 217 atoms): 2,156 to 2,967 s each on 32 vCPUs (AMD EPYC).", "PBEsol single point of a capacitor in VASP, 3 runs (214 to 217 atoms): 2,089 to 3,545 s each on 32 vCPUs (AMD EPYC, Intel Xeon).", "r²SCAN+rVV10 single point of a capacitor with spin in VASP, 3 runs (214 to 217 atoms): 3,657 to 5,208 s each on 32 vCPUs (AMD EPYC).", "TASK single point of a capacitor in VASP, 3 runs (214 to 217 atoms): 1,651 to 2,896 s each on 32 vCPUs (AMD EPYC, Intel Xeon).", "r²SCAN+rVV10 band edges and Berry phase of a crystal that repeats the film's middle in VASP, 3 runs (12 atoms): 83 to 165 s each on 32 vCPUs (AMD EPYC, Intel Xeon)."]}